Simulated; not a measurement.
{"formula": "Ag3SnTe4", "space_group": "I-42m", "property": "electric field gradients and quadrupole couplings", "method": {"name": "r²SCAN+rVV10", "program": "dft", "known_error": "In our tests on 74 crystals, 83 quadrupole couplings of various elements lay typically 10% from the measured ones, and within 25% four times in five, though small ones can be far off."}, "notes": ["The gradients are for atoms at rest. Vzz is the tensor's principal value of largest size. A site's number counts its element's sites in the structure's order.", "Spin–orbit coupling is left out, which can move the gradients at and beside Sn and Te. In our tests it moved some heavy elements' by next to nothing, and Bi's in Bi₂Se₃ by over half."], "caution": "Some of these results are doubtful; see the notes after them.", "values": {"sites": {"Ag1": {"Vzz_1e21_V_per_m2": 1.86, "asymmetry": 0.0, "Vzz_axis": "along c"}, "Ag2": {"Vzz_1e21_V_per_m2": -1.57, "asymmetry": 0.0, "Vzz_axis": "along c"}, "Sn": {"Vzz_1e21_V_per_m2": -0.22, "asymmetry": 0.0}, "Te": {"Vzz_1e21_V_per_m2": 38.4, "asymmetry": 0.01}}}, "structure": {"cell": {"a": 6.314, "c": 12.888}, "sites": [["Ag", "2a", 0, 0, 0], ["Ag", "4d", 0, 0.5, 0.25], ["Sn", "2b", 0, 0, 0.5], ["Te", "8i", 0.2475, 0.2475, 0.1268]], "relaxed_in": "r²SCAN+rVV10", "starting_structure": "a calculated one from the Alexandria database"}, "ground_state": {"method": "r²SCAN+rVV10", "program": "dft", "energy_above_hull_meV_per_atom": 45, "magnetic_order": "none"}, "notes_on_the_results": {"notes": ["By Löwdin's projections, Ag1's d orbitals hold 9.85 electrons, and dxy + dx²−y² − (dxz + dyz)/2 − dz² is +0.02, with z along the axis of Vzz; Ag2's d orbitals hold 9.85 electrons, and dxy + dx²−y² − (dxz + dyz)/2 − dz² is 0.00, with z along the axis of Vzz. These counts move charge from anions to cations, so they compare only between sites with like neighbours, and to about 0.03 electron. A positive imbalance makes Vzz more positive, but uneven p orbitals, which aren't counted, often outweigh it.", "At Sn and Te, a coarser mesh of k-points may change the gradient by up to a quarter, or by 0.04 × 10²¹ V/m² where it is small."]}, "run_times": {"this_property": ["r²SCAN+rVV10 single point with electric field gradients, 2 runs (8 atoms): 16 s (800 k-points) and 24 s (1,600 k-points) on 16 vCPUs (AMD EPYC).", "r²SCAN+rVV10 single point (8 atoms, 392 k-points): 49 s on 4 vCPUs (AMD EPYC).", "Together these used 14 vCPU-minutes."]}}